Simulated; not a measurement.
{"formula": "Sc4Cu2GaAl", "space_group": "R-3m", "property": "Bader charges", "method": {"name": "r²SCAN, with Bader's analysis of the density", "program": "our DFT code", "known_error": "In our tests on over 100 crystals, our DFT code's and VASP's mean charges of an element differed by 0.01 e in the median, and by about 0.3 e at most, in perchlorates, where our DFT code's match a calculation with all the electrons."}, "notes": ["A Bader charge is not an oxidation state: in a salt it's usually smaller, and in an alloy it also counts how the atoms share the space.", "Our own script averages the atoms' charges, and gives any maximum of the density on a bond between two like atoms of a non-metal or metalloid to those atoms.", "Electrons between the atoms, as in an electride, count as an atom's unless the density has a maximum there."], "structure": {"cell": {"a": 4.675, "c": 23.051}, "sites": [["Sc", "6c", 0, 0, 0.1226], ["Sc", "6c", 0, 0, 0.3735], ["Cu", "6c", 0, 0, 0.2418], ["Ga", "3a", 0, 0, 0], ["Al", "3b", 0, 0, 0.5]], "relaxed_in": "r²SCAN", "starting_structure": "a calculated one from the Alexandria database"}, "values": {"mean_charges_e": {"Sc": 1.45, "Cu": -1.32, "Ga": -1.89, "Al": -1.27}, "mean_basin_volumes_Å3": {"Sc": 12.0, "Cu": 22.3, "Ga": 28.0, "Al": 24.9}}, "ground_state": {"method": "r²SCAN", "program": "our DFT code", "energy_above_hull_meV_per_atom": 28, "magnetic_order": "none"}, "run_times": {"this_property": ["Our DFT code, r²SCAN single point with Bader charges (8 atoms, 784 k-points): 23 s on 4 vCPUs (AMD EPYC)."]}}